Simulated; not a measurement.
{"formula": "YIrIn4", "space_group": "Pmma", "property": "relaxed structure and formation energy", "method": {"name": "r²SCAN", "program": "dft", "known_error": "On alloys and other crystals with few anions or none in our tests, it missed measured formation enthalpies by 0.05 eV per atom and volumes by 1.5% on average. Its competing phases and elements may have used any of our builds. Put on one zero, their energies agreed within 0.13 meV per atom in nine of ten, but about one magnetic run in fifty ended in another state."}, "notes": ["A learned potential took the relaxation's first steps, and DFT finished it. No distortion of lower symmetry was looked for, except any that an order of spins or orbitals brings, so the crystal may be unstable against one.", "The values with spin–orbit coupling rest on a further run, with no atom moved. All the others leave it out.", "The hull is built from a list of measured and predicted phases of these elements, in the same method. Most of those were relaxed by a learned potential and then loosely by DFT, which in a few left the potential's cell as it was.", "In our tests the cohesive energies of 22 transition metals missed by 0.4 eV per atom on average, and a compound carries its elements' errors in proportion.", "The states at the Fermi level are averaged over about 0.1 eV.", "A label such as In1 counts that element's sites, in the structure's order.", "The formation energy is relative to hcp Y (ferromagnetic in r²SCAN, unlike the real metal; the moments lower that metal by about 40 meV per Y atom), fcc Ir and tetragonal In.", "Our list of phases has no other structure of this formula, so none was compared."], "structure": {"cell": {"a": 8.537, "b": 4.331, "c": 7.34}, "sites": [["Y", "2e", 0.25, 0, 0.3962], ["Ir", "2e", 0.25, 0, 0.7928], ["In", "2a", 0, 0, 0], ["In", "2f", 0.25, 0.5, 0.0651], ["In", "4j", 0.0634, 0.5, 0.6816]], "relaxed_in": "r²SCAN", "before_relaxation": {"source": "a calculated one from the Alexandria database", "space_group": "Pmma", "cell": {"a": 8.61, "b": 4.354, "c": 7.395}, "sites": [["Y", "2e", 0.25, 0, 0.3965], ["Ir", "2e", 0.25, 0, 0.7917], ["In", "2a", 0, 0, 0], ["In", "2f", 0.25, 0.5, 0.0669], ["In", "4j", 0.0627, 0.5, 0.6815]]}}, "values": {"formation_energy_eV_per_atom": -0.452, "energy_above_hull_meV_per_atom": 72, "cohesive_energy_eV_per_atom": 3.93, "band_gap_eV": 0.0, "states_at_fermi_level_per_eV_per_atom": 0.31, "unenhanced_sommerfeld_coefficient_mJ_per_K2_per_mol_of_atoms": 0.73, "density_g_per_cm3": 9.06, "volume_Å3_per_atom": 22.62, "magnetic_order": "none", "formation_energy_with_spin_orbit_eV_per_atom": -0.449, "band_gap_with_spin_orbit_eV": 0.0, "states_at_fermi_level_with_spin_orbit_per_eV_per_atom": 0.33, "dimensions_of_bonding": 3, "is_polar": false, "nearest_neighbours_Å": {"Ir–In": 2.62, "Y–Ir": 2.91}, "neighbours": {"Y": "1 Ir at 2.91 Å and 12 In at 3.26 to 3.61 Å", "Ir": "8 In (2 at 2.62, 4 at 2.81 and 2 at 2.95 Å) and 1 Y at 2.91 Å", "In1": "2 Ir at 2.62 Å (180° apart), 8 In (4 at 3.08 and 4 at 3.23 Å) and 2 Y at 3.61 Å [cuboctahedron]", "In2": "2 Ir at 2.95 Å, 8 In (4 at 3.08, 2 at 3.23 and 2 at 3.26 Å) and 2 Y at 3.26 Å [distorted cuboctahedron]", "In3": "2 Ir at 2.81 Å, 6 In at 2.88 to 3.26 Å and 4 Y (2 at 3.41 and 2 at 3.49 Å)"}, "lowest_mixture_of_other_formulas": [{"formula": "YIrIn5", "space_group": "P4/mmm", "share_of_atoms": 0.778, "formation_energy_eV_per_atom": -0.482, "structure_is_by_analogy": true}, {"formula": "YIrIn2", "space_group": "Cmcm", "share_of_atoms": 0.222, "formation_energy_eV_per_atom": -0.673, "structure_is_by_analogy": true}], "energy_above_that_mixture_meV_per_atom": 72}, "notes_on_the_results": {"notes": ["No lower state came from starting with parallel or opposed spins."]}, "run_times": {"relaxation_and_ground_state": ["The learned potential PET-MAD, first guess at the structure, which DFT may not use (12 atoms): 13 s on 4 vCPUs (Intel Xeon).", "r²SCAN single point, 7 runs (12 atoms): from 24 s (128 k-points, light settings) to 53 s (128 k-points, spin-polarised, light settings) on 4 vCPUs (Intel Xeon), summing to 4.6 min.", "r²SCAN single point, 4 runs (24 atoms, 64 k-points, spin-polarised, light settings): 22 to 46 s each on 16 vCPUs, summing to 2.4 min.", "r²SCAN relaxation, 2 runs (12 atoms, 5 steps): 14 s (144 k-points) and 23 s (320 k-points) on 16 vCPUs (Intel Xeon).", "r²SCAN single point with band energies (12 atoms, 168 k-points, bands at 170 k-points): 15 s on 16 vCPUs (Intel Xeon).", "r²SCAN single point with density of states (12 atoms, 72 k-points, 576-point k-mesh for the density of states): 22 s on 16 vCPUs (Intel Xeon).", "r²SCAN+SOC single point with density of states (12 atoms, 72 k-points, 576-point k-mesh for the density of states): 61 s on 16 vCPUs (AMD EPYC).", "Together these used 93 vCPU-minutes."]}}